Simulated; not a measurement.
{"material": "amorphous SiO₂/largely crystalline HfO₂ with an oxide layer of 75% Al and 25% Ba", "family": "dipole layers between amorphous silica and largely crystalline hafnia", "design": {"dopant": "Ba", "codopant": "Al", "share": 75}, "added_cations_1e14_per_cm2": {"Al": 5.44, "Ba": 1.81}, "method": "Learned potentials made this structure. NEP89 quenched the two films, and PET-MAD relaxed them, and then, with every mass set to 25 u, melted the middle of the stack at 5000 K, held it at 3200 K for 4.5 ps, cooled it to 1400 K in 9 ps and then to 100 K, and relaxed it. r²SCAN at 500 eV (PAW, Γ point, dipole correction) then relaxed it for up to 12 steps, towards 0.12 eV/Å. Atoms tagged 0 stayed where the potentials put them, and those tagged 2 moved as one body. The undoped stacks' and crystalline oxides' values were calculated beforehand in the DFT code, with the same PAW files. A threshold shift is the vacuum step of a blank, which is the same stack with a layer of HfO₂, less this stack's.", "check_against_measurements": "This method missed its check: for six elements, differences between mean shifts were 0.32 V off, where 0.25 was allowed and predicting no change gives 0.44. That supports a large change's direction, and not its size. The other quantities are unchecked. Measured with Al alone, in other stacks: +40 mV for each 10¹⁴/cm² (Suarez-Segovia et al., IEEE Electron Device Letters), and +0.12 V for 0.56 nm of its oxide (Zheng et al., IEEE Transactions on Electron Devices, 2022). No measured shift was compared for Ba.", "limits": "There is no silicon channel, gate metal or fixed charge, and the layer was put at the interface by hand. The potentials have no explicit long-range electrostatics. PET-MAD's energies favour large dipoles more than r²SCAN's do, so it probably exaggerates differences between layers. The slab's free faces can set its gap. The melt's height is fixed by an assumed volume for each oxide, which the added thickness mostly repeats.", "note": "This is one small glass. Its step scatters from glass to glass by 0.6 to 1.2 V, depending on the layer, so only the mean of many is a prediction. A state's shares are as the DFT code divides it among the atoms, and another division would give other shares.", "zero_of_the_shifts": "The blank only adds HfO₂ to HfO₂, which should shift nothing, yet its vacuum step lies 0.26 ± 0.05 V from that of the stack with no layer, for an unknown cause. So the zero of these shifts is unsure by about that much, and those from the blank were mostly more negative than the measured ones.", "threshold_shift_of_all_cells_V": {"mean": -0.43, "standard_error": 0.08, "cells": 127, "mean_from_the_stack_with_no_layer": -0.165}, "r2SCAN": {"vacuum_step_hafnia_less_silica_eV": -0.717, "slab_gap_eV": 3.829, "highest_filled_state_shares": {"O": 0.94, "Si": 0.02, "Hf": 0.0, "Al": 0.02, "Ba": 0.01}, "lowest_empty_state_shares": {"O": 0.49, "Si": 0.0, "Hf": 0.49, "Al": 0.01, "Ba": 0.01}, "threshold_shift_V": -0.057, "largest_force_left_eV_per_angstrom": 0.101, "dopants": {"Al": {"effective_coordination_number": 4.16, "oxygen_bond_angstrom": 1.793, "share_of_its_oxygens_on_Si": 0.42, "share_of_its_oxygens_on_Hf": 0.58}, "Ba": {"effective_coordination_number": 5.34, "oxygen_bond_angstrom": 2.709, "share_of_its_oxygens_on_Si": 0.67, "share_of_its_oxygens_on_Hf": 0.42}}, "Si_O_Si_bridges": 44, "oxygens_on_one_Si": 9, "O_O_bonds": 0}, "structure_from_the_learned_potentials": {"cell_angstrom": [10.5, 10.5, 29.0], "elements": "O O O O O O Si O O O O Si O Si O O O O O O Si Si O O O Si O O Si Si O O Si O O O Si Si O O O Si O Si O Si O O O O O Si Si Si O O Si Si O Si O Si O Si O O O Si O O O Si O O O Hf O O O Hf Hf Hf O O O Hf Hf O O O O O O O O O O O Hf O O Hf O Hf O Hf O O Hf Hf O O Hf O O Hf Hf Hf O O O O O Hf Hf Hf O O O O O O Hf O O O Hf Hf O O Hf Hf O O O O Al Al O O Al Al O O Al O O O O Ba Ba O Al", "tags": "1000110101101101010001000110101111010011010010111001100011011011001000101211222212112122121222211111122121122121211221122221211112122112111222121111111111111111111", "positions_angstrom": [[10.18, 8.424, 15.088], [0.661, 9.747, 8.319], [6.392, 0.08, 6.054], [7.056, 6.276, 7.944], [0.566, 3.332, 10.606], [6.58, 4.668, 9.936], [3.548, 4.322, 8.566], [3.735, 9.665, 12.191], [1.014, 5.761, 5.696], [1.946, 8.84, 10.421], [5.774, 9.956, 13.679], [2.032, 4.522, 5.995], [4.602, 8.454, 9.972], [6.064, 9.193, 9.979], [0.21, 8.219, 6.201], [8.91, 2.042, 9.628], [8.786, 9.761, 7.044], [3.558, 5.384, 9.768], [6.623, 9.384, 8.468], [3.448, 2.837, 9.213], [7.683, 5.137, 8.875], [5.074, 0.174, 12.377], [4.848, 4.446, 7.597], [6.923, 8.059, 6.119], [3.56, 4.6, 5.343], [10.219, 6.413, 9.704], [5.107, 5.317, 11.926], [0.083, 6.417, 8.108], [1.584, 10.151, 9.548], [8.781, 2.547, 8.068], [7.072, 8.23, 10.777], [2.571, 4.47, 12.115], [3.399, 8.53, 11.063], [3.276, 7.083, 11.805], [0.452, 0.403, 5.941], [0.004, 4.486, 12.957], [10.4, 6.648, 6.497], [6.131, 1.59, 6.622], [0.879, 5.837, 10.685], [8.756, 8.339, 12.851], [1.228, 3.154, 5.546], [0.905, 4.518, 11.655], [7.602, 1.926, 7.181], [0.953, 1.858, 6.507], [9.613, 7.714, 10.5], [5.069, 4.354, 5.99], [8.914, 5.495, 9.856], [5.876, 0.003, 10.94], [6.309, 4.667, 14.084], [2.431, 1.623, 7.117], [10.278, 2.245, 7.561], [0.403, 1.252, 13.307], [10.201, 1.964, 10.628], [3.51, 1.493, 8.309], [5.62, 2.829, 5.67], [5.017, 1.381, 7.775], [8.32, 7.533, 11.513], [6.663, 4.794, 11.587], [8.871, 6.285, 6.011], [3.625, 5.551, 11.367], [0.758, 0.789, 10.294], [7.275, 6.494, 6.352], [7.64, 6.102, 12.012], [9.565, 9.302, 13.883], [2.263, 4.556, 7.607], [8.531, 4.134, 7.936], [6.886, 3.316, 12.116], [10.399, 9.663, 6.874], [6.222, 5.468, 5.597], [3.064, 0.186, 9.118], [0.432, 10.093, 13.322], [7.186, 9.444, 6.933], [8.664, 0.026, 14.338], [3.914, 10.186, 23.644], [3.937, 1.55, 19.902], [8.98, 7.48, 19.517], [9.151, 2.539, 21.643], [7.411, 7.746, 23.599], [7.416, 10.188, 23.647], [5.662, 3.787, 23.227], [2.265, 7.529, 19.367], [7.413, 1.128, 22.122], [9.212, 8.697, 17.874], [7.54, 1.23, 19.897], [3.912, 2.493, 23.594], [7.788, 10.27, 18.328], [3.917, 6.373, 22.121], [9.164, 0.009, 21.833], [2.213, 1.249, 17.832], [3.911, 4.936, 23.652], [0.402, 6.92, 19.998], [2.157, 2.533, 21.642], [0.417, 4.932, 23.657], [9.159, 7.787, 21.641], [5.666, 0.01, 21.83], [3.25, 6.786, 15.003], [8.976, 1.468, 17.645], [5.157, 2.115, 17.582], [8.536, 1.566, 15.607], [7.521, 8.903, 19.802], [3.934, 6.732, 19.994], [5.666, 9.038, 23.219], [5.66, 2.536, 21.639], [1.886, 2.324, 19.426], [7.412, 4.937, 23.656], [9.276, 2.574, 19.396], [5.86, 7.195, 17.953], [0.407, 2.49, 23.597], [9.161, 3.787, 23.231], [5.802, 2.586, 19.51], [5.665, 5.257, 21.837], [5.193, 4.371, 19.268], [7.414, 6.376, 22.127], [5.763, 10.112, 18.648], [6.659, 1.897, 14.835], [2.167, 9.035, 23.22], [0.418, 6.37, 22.124], [6.679, 5.408, 18.436], [8.743, 6.068, 18.058], [2.173, 7.782, 21.635], [7.406, 2.494, 23.6], [3.921, 7.743, 23.592], [9.165, 5.26, 21.845], [3.996, 0.385, 17.946], [3.913, 1.124, 22.119], [9.505, 7.022, 16.423], [10.412, 1.97, 14.694], [0.359, 1.223, 20.025], [7.2, 10.483, 16.416], [0.422, 7.741, 23.591], [1.722, 7.061, 17.5], [2.165, 5.255, 21.834], [9.164, 9.039, 23.225], [7.645, 3.675, 19.174], [7.296, 6.434, 20.105], [0.415, 10.182, 23.65], [5.499, 8.252, 19.525], [2.252, 5.592, 16.145], [0.444, 3.599, 18.997], [2.162, 0.007, 21.831], [0.413, 1.122, 22.124], [2.163, 3.786, 23.227], [8.8, 3.653, 15.331], [5.666, 7.785, 21.635], [6.336, 4.396, 16.674], [4.772, 1.712, 12.725], [5.902, 0.297, 15.244], [4.778, 3.503, 16.486], [7.916, 6.466, 15.46], [1.792, 3.94, 14.856], [10.494, 4.009, 14.686], [2.859, 3.024, 13.833], [1.929, 1.735, 13.124], [9.815, 1.668, 12.165], [5.879, 2.963, 13.581], [3.437, 4.405, 17.112], [0.161, 5.542, 15.741], [3.44, 9.115, 18.946], [4.345, 3.121, 14.755], [2.33, 9.131, 15.026], [5.654, 7.137, 14.148], [4.356, 10.428, 16.024], [7.45, 4.765, 15.343]]}, "structure_after_r2SCAN": {"cell_angstrom": [10.5, 10.5, 29.0], "elements": "O O O O O O Si O O O O Si O Si O O O O O O Si Si O O O Si O O Si Si O O Si O O O Si Si O O O Si O Si O Si O O O O O Si Si Si O O Si Si O Si O Si O Si O O O Si O O O Si O O O Hf O O O Hf Hf Hf O O O Hf Hf O O O O O O O O O O O Hf O O Hf O Hf O Hf O O Hf Hf O O Hf O O Hf Hf Hf O O O O O Hf Hf Hf O O O O O O Hf O O O Hf Hf O O Hf Hf O O O O Al Al O O Al Al O O Al O O O O Ba Ba O Al", "tags": "1000110101101101010001000110101111010011010010111001100011011011001000101211222212112122121222211111122121122121211221122221211112122112111222121111111111111111111", "positions_angstrom": [[10.244, 8.535, 14.942], [0.661, 9.747, 8.319], [6.392, 0.08, 6.054], [7.056, 6.276, 7.944], [0.574, 3.4, 10.518], [6.596, 4.787, 9.988], [3.548, 4.322, 8.566], [3.751, 9.644, 12.176], [1.014, 5.761, 5.696], [1.912, 8.881, 10.439], [5.859, 9.978, 13.56], [2.032, 4.522, 5.995], [4.565, 8.449, 9.931], [6.022, 9.198, 9.95], [0.21, 8.219, 6.201], [8.901, 2.052, 9.619], [8.786, 9.761, 7.044], [3.54, 5.41, 9.74], [6.623, 9.384, 8.468], [3.448, 2.837, 9.213], [7.683, 5.137, 8.875], [5.076, 0.174, 12.298], [4.848, 4.446, 7.597], [6.923, 8.059, 6.119], [3.56, 4.6, 5.343], [10.198, 6.431, 9.681], [5.095, 5.374, 11.908], [0.083, 6.417, 8.108], [1.573, 10.182, 9.544], [8.781, 2.547, 8.068], [7.009, 8.277, 10.812], [2.568, 4.5, 12.07], [3.374, 8.54, 11.032], [3.244, 7.101, 11.77], [0.452, 0.403, 5.941], [-0.009, 4.531, 12.882], [10.4, 6.648, 6.497], [6.131, 1.59, 6.622], [0.877, 5.923, 10.679], [8.838, 8.451, 12.718], [1.228, 3.154, 5.546], [0.892, 4.571, 11.588], [7.602, 1.926, 7.181], [0.953, 1.858, 6.507], [9.546, 7.763, 10.359], [5.069, 4.354, 5.99], [8.956, 5.453, 9.841], [5.815, 0.044, 10.84], [6.558, 4.711, 13.663], [2.431, 1.623, 7.117], [10.278, 2.245, 7.561], [0.446, 1.372, 13.23], [10.209, 2.027, 10.586], [3.51, 1.493, 8.309], [5.62, 2.829, 5.67], [5.017, 1.381, 7.775], [8.317, 7.593, 11.447], [6.697, 4.806, 11.703], [8.871, 6.285, 6.011], [3.634, 5.586, 11.332], [0.76, 0.843, 10.263], [7.275, 6.494, 6.352], [7.709, 6.167, 11.973], [9.621, 9.419, 13.746], [2.263, 4.556, 7.607], [8.531, 4.134, 7.936], [6.817, 3.204, 11.892], [10.399, 9.663, 6.874], [6.222, 5.468, 5.597], [3.064, 0.186, 9.118], [0.488, 10.217, 13.209], [7.186, 9.444, 6.933], [8.702, 0.122, 14.216], [3.863, 10.32, 23.418], [3.898, 1.694, 19.665], [8.942, 7.588, 19.306], [9.099, 2.674, 21.417], [7.359, 7.88, 23.373], [7.365, 10.323, 23.421], [5.61, 3.921, 23.001], [2.218, 7.691, 19.161], [7.362, 1.263, 21.896], [9.215, 8.812, 17.699], [7.497, 1.378, 19.697], [3.861, 2.627, 23.368], [7.772, 10.386, 18.167], [3.865, 6.508, 21.895], [9.112, 0.144, 21.607], [2.178, 1.359, 17.607], [3.86, 5.071, 23.426], [0.36, 7.029, 19.778], [2.105, 2.667, 21.415], [0.365, 5.067, 23.43], [9.107, 7.921, 21.415], [5.614, 0.144, 21.603], [3.264, 6.846, 14.84], [8.987, 1.548, 17.486], [5.157, 2.27, 17.352], [8.548, 1.66, 15.476], [7.476, 9.009, 19.605], [3.875, 6.872, 19.757], [5.615, 9.173, 22.993], [5.608, 2.671, 21.412], [1.847, 2.443, 19.193], [7.36, 5.072, 23.43], [9.241, 2.713, 19.19], [5.832, 7.354, 17.71], [0.355, 2.625, 23.371], [9.109, 3.922, 23.005], [5.778, 2.74, 19.285], [5.614, 5.392, 21.611], [5.197, 4.53, 19.04], [7.362, 6.511, 21.9], [5.736, 10.25, 18.46], [6.655, 1.981, 14.705], [2.116, 9.17, 22.993], [0.366, 6.505, 21.898], [6.658, 5.554, 18.17], [8.704, 6.192, 17.836], [2.121, 7.916, 21.408], [7.355, 2.629, 23.373], [3.869, 7.878, 23.366], [9.114, 5.395, 21.618], [3.979, 0.532, 17.752], [3.862, 1.258, 21.893], [9.531, 7.131, 16.237], [10.454, 2.063, 14.631], [0.32, 1.348, 19.798], [7.208, 10.563, 16.26], [0.371, 7.876, 23.365], [1.683, 7.223, 17.281], [2.114, 5.389, 21.608], [9.113, 9.174, 22.998], [7.61, 3.78, 18.822], [7.236, 6.542, 19.867], [0.363, 10.316, 23.424], [5.455, 8.38, 19.301], [2.25, 5.696, 16.0], [0.405, 3.722, 18.778], [2.11, 0.141, 21.604], [0.361, 1.257, 21.898], [2.111, 3.921, 23.001], [8.81, 3.738, 15.226], [5.615, 7.92, 21.408], [6.266, 4.642, 16.32], [4.74, 1.683, 12.681], [5.923, 0.371, 15.096], [4.764, 3.654, 16.26], [7.973, 6.582, 15.212], [1.809, 4.028, 14.759], [10.517, 4.07, 14.61], [2.862, 3.228, 13.632], [1.943, 1.893, 12.994], [9.818, 1.779, 12.124], [5.888, 2.943, 13.389], [3.422, 4.496, 16.96], [0.16, 5.624, 15.608], [3.402, 9.265, 18.729], [4.396, 3.384, 14.492], [2.343, 9.194, 14.913], [5.651, 7.246, 13.999], [4.358, 10.552, 15.837], [7.512, 4.888, 15.079]]}, "run_times": ["melt and quench of 2 cells with the learned potential PET-MAD, 64 runs (163 atoms): 2,420 to 5,878 s each on 4 vCPUs (AMD EPYC, Intel Xeon).", "r²SCAN relaxation, 127 runs (163 atoms): 106 to 1,000 s each on 16 vCPUs (AMD EPYC, Intel Xeon).", "HSE06 single point, 4 runs (163 atoms): 404 to 1,352 s each on 16 vCPUs (AMD EPYC, Intel Xeon)."]}